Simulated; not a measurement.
{"formula": "Na2LiGaBr4", "space_group": "Imma", "property": "Bader charges", "method": {"name": "r²SCAN+rVV10, with Bader's analysis of the density", "program": "our DFT code", "known_error": "In our tests on over 100 crystals, our DFT code's and VASP's mean charges of an element differed by 0.01 e in the median, and by about 0.3 e at most, in perchlorates, where our DFT code's match a calculation with all the electrons."}, "notes": ["A Bader charge is not an oxidation state: in a salt it's usually smaller, and in an alloy it also counts how the atoms share the space.", "Our own script averages the atoms' charges, and gives any maximum of the density on a bond between two like atoms of a non-metal or metalloid to those atoms.", "The remaining notes are on the crystal's structure and ground state.", "The gap of a halide in r²SCAN+rVV10 is typically 25 to 35% too narrow, by our tests."], "structure": {"cell": {"a": 8.331, "b": 8.389, "c": 11.821}, "sites": [["Na", "4a", 0, 0, 0], ["Na", "4c", 0.25, 0.25, 0.25], ["Li", "4b", 0, 0, 0.5], ["Ga", "4d", 0.25, 0.25, 0.75], ["Br", "8h", 0, 0.0123, 0.2583], ["Br", "8i", 0.2389, 0.25, 0.4944]], "relaxed_in": "r²SCAN+rVV10", "starting_structure": "a calculated one from the Alexandria database"}, "values": {"mean_charges_e": {"Na": 0.87, "Li": 0.93, "Ga": 0.65, "Br": -0.83}, "mean_basin_volumes_Å3": {"Na": 9.6, "Li": 4.4, "Ga": 22.1, "Br": 40.2}}, "ground_state": {"method": "r²SCAN+rVV10", "program": "our DFT code", "energy_above_hull_meV_per_atom": 87, "magnetic_order": "none"}, "run_times": {"this_property": ["Our DFT code, r²SCAN+rVV10 single point with Bader charges (16 atoms, 5×5×5 k-mesh): 16 s on 16 vCPUs (Intel Xeon)."]}}